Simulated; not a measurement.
{"material": "P6₃/mmc Hf(0001) on Pm-3m Ti₃AlN(111)", "family": "joints between two conductors", "design": {"substrate": "Ti3AlN", "film": "Hf", "fit": 1}, "method": "One abrupt interface between two stoichiometric slabs in vacuum, at 0 K, with the film strained to the substrate. Indices are on the axes of each space group's standard setting. Each crystal was relaxed beforehand in r²SCAN+rVV10 in VASP. The learned potential PET-MAD ranked its faces and endings, and with D3 chose the arrangement, and but for magnetic metals and some other magnets set the film's thinning and inner displacements and each slab's far face, which DFT holds as they are. r²SCAN+rVV10 in our DFT code (PAW, 480 eV, dipole correction) relaxed up to 6 Å on each side of the interface, and the same atoms of each slab alone, for up to three pairs of endings. The values are those of the pair with the highest work of separation less the cost of its two cuts, which is the potential's less what the bare slabs gain in DFT.", "check_against_measurements": {"summary": "The works were compared with published values for 30 pairs. The 6 pairs of solid elements, whose values rest on estimated surface energies, were 0.27 J/m² off (root mean square), but the 24 of a metal on a carbide, nitride or boride, mostly measured as liquid drops and then raised by 28% (the median by which the solid metals' calculated surface energies exceed their liquids' measured surface tensions), were 1.3 J/m² too high on average, and their differences hardly beat predicting none (1.15 against 1.26 J/m²). The work functions of 41 faces, nearly all of elements, were 0.31 eV off, and 0.11 eV too low on average. Works between other compounds, and the distance, are unchecked. About a fifth of the library was added after this comparison: most of its magnets, ordered alloys and semimetals, every crystal of over 24 atoms, and those with Pr, Nd or a noble gas.", "properties": {"work of separation": {"bar": "missed, with an error in a change of 1.18 J/m², against a bar of 0.45 and 1.44 for predicting no change", "least_change_taken_as_resolved": "1.45 J/m²"}, "contact potential": {"bar": "missed, with an error in a change of 0.41 eV, against a bar of 0.30 and 0.82 for predicting no change", "least_change_taken_as_resolved": "0.45 eV"}}}, "warnings": ["Nothing tests how far the two crystals would react in time, or whether this interface could be grown. Other faces, endings or oxygen contents can give very different values."], "substrate": {"formula": "Ti3AlN", "space_group": "Pm-3m", "lattice_lengths_A": [4.11, 4.11, 4.11], "face": "(111)", "cells_in_the_ending": 1, "outer_planes_before_relaxing": "N, Ti₃Al at 1.2 Å, N at 2.4 Å", "on_the_relaxed_bare_face": "each element's outermost atom lies at a depth of 0.0 Å for N, 0.8 Å for Ti and 0.9 Å for Al", "bare_work_function_eV": 4.98}, "film": {"formula": "Hf", "space_group": "P6_3/mmc", "lattice_lengths_A": [3.183, 3.183, 5.022], "face": "(0001)", "cells_in_the_ending": 1, "outer_planes_before_relaxing": "Hf, Hf at 2.5 Å", "note": "The lattice lengths are the unstrained crystal's, and the bare levels the strained film's.", "bare_work_function_eV": 4.57}, "fit": "13 cells of Hf(0001) on 4 of Ti₃AlN(111), with [2-750] along [10-1], in 117.0 Å² and 165 atoms; the film is strained by +1.3% and +1.3% in the plane and −0.4% along its normal", "values": {"work_of_separation_J_per_m2": 4.09, "shortest_distance_across_A": 2.1, "contact_potential_eV": -0.41}, "standard_errors": {"contact_potential_eV": 0.18, "shortest_distance_across_A": 0.32}, "definitions": {"work_of_separation_J_per_m2": "The energy to part the interface into two relaxed slabs, with the film still strained.", "shortest_distance_across_A": "The shortest distance between an atom of the substrate and one of the film.", "contact_potential_eV": "The film's work function less the substrate's, on the bare faces that join.", "standard_errors": "Rough allowances for tied endings, a field in a slab, charge in r²SCAN's bands or a semimetal's gap on the k-mesh. They aren't statistical, and leave out the method's own error."}, "search": ["the learned potential PET-MAD, with D3's dispersion, relaxed 32 placings of 2 pairs of endings, and has a work of separation of 4.47 J/m² for this one", "Ti₃AlN ends, before relaxing and in one cell of its face, in N, Ti₃Al at 1.2 Å, N at 2.4 Å", "Hf ends, before relaxing and in one cell of its face, in Hf, Hf at 2.5 Å"], "other_endings": ["in the same DFT with Ti₃AlN ending in Ti₃Al, N at 1.2 Å, Ti₃Al at 2.4 Å, which ranks 0.01 J/m² behind: contact potential −0.06 eV and work of separation 4.09 J/m², with a bare work function of 4.63 eV for Ti₃AlN and Hf–Ti nearest across (its joined cell's furthest atom, of Ti, moved 0.31 Å)", "another pair of endings ties with the first, in this ranking or in the potential's alone, so its values could have come first"], "bonding": "shortest distance across 2.10 Å (Hf–N, the film's atom first); contacts within 1.17 times their covalent radii and 0.7 Å of both atoms' shortest: Hf–N 10.3 per nm² at 2.10–2.33 Å, Hf–Ti 7.7 per nm² at 2.78–3.06 Å, Hf–Al 2.6 per nm² at 2.79 Å", "structure": {"cell_A": [[11.624, 0.0, 0.0], [-5.812, 10.066, 0.0], [0.0, 0.0, 35.84]], "symbols": "Ti Ti Ti Al N Ti Ti Ti Al N Ti Ti Ti Al N Ti Ti Ti Al N Ti Ti Ti Al N Ti Ti Ti Al N Ti Ti Ti Al N Ti Ti Ti Al N Ti Ti Ti Al N Ti Ti Ti Al N Ti Ti Ti Al N Ti Ti Ti Al N Ti Ti Ti Al N Ti Ti Ti Al N Ti Ti Ti Al N Ti Ti Ti Al N Ti Ti Ti Al N Ti Ti Ti Al N Ti Ti Ti Al N Ti Ti Ti Al N Hf Hf Hf Hf Hf Hf Hf Hf Hf Hf Hf Hf Hf Hf Hf Hf Hf Hf Hf Hf Hf Hf Hf Hf Hf Hf Hf Hf Hf Hf Hf Hf Hf Hf Hf Hf Hf Hf Hf Hf Hf Hf Hf Hf Hf Hf Hf Hf Hf Hf Hf Hf Hf Hf Hf Hf Hf Hf Hf Hf Hf Hf Hf Hf Hf", "substrate_atoms": 100, "positions_from_the_learned_potential_A": [[-1.44, 4.2, 7.06], [0.01, 1.69, 7.06], [1.45, 4.2, 7.05], [2.91, 1.68, 6.88], [0.0, 0.0, 8.19], [4.36, 0.84, 9.37], [2.91, 3.36, 9.37], [1.45, 0.84, 9.37], [0.0, 3.36, 9.36], [2.91, 1.68, 10.54], [1.45, 2.52, 11.72], [2.91, 0.0, 11.72], [-1.45, 2.52, 11.72], [-0.0, 0.0, 11.72], [0.0, 3.36, 12.91], [-1.44, 4.22, 14.1], [-0.03, 1.67, 14.09], [1.49, 4.16, 14.08], [2.93, 1.68, 14.09], [5.76, 10.04, 15.28], [4.38, 0.83, 16.65], [2.78, 3.33, 16.57], [1.56, 0.65, 16.26], [0.01, 3.36, 16.46], [2.63, 1.41, 17.72], [-4.34, 9.23, 7.06], [-2.9, 6.72, 7.06], [-1.45, 9.23, 7.05], [0.01, 6.72, 6.88], [-2.91, 5.04, 8.19], [1.46, 5.88, 9.37], [0.0, 8.39, 9.37], [-1.45, 5.88, 9.37], [-2.9, 8.39, 9.36], [0.0, 6.71, 10.54], [-1.45, 7.55, 11.72], [-0.0, 5.03, 11.72], [7.26, 7.55, 11.72], [8.72, 5.03, 11.72], [-2.87, 8.4, 12.91], [-4.41, 9.22, 13.97], [-2.92, 6.73, 14.09], [-1.46, 9.26, 14.16], [-0.02, 6.73, 14.09], [-2.9, 5.09, 15.28], [1.54, 6.02, 16.25], [-0.01, 8.4, 16.65], [-1.39, 5.76, 16.59], [-2.81, 8.2, 16.43], [0.37, 6.59, 17.72], [4.37, 4.2, 7.06], [5.82, 1.69, 7.06], [7.27, 4.2, 7.05], [8.73, 1.68, 6.88], [5.81, 0.0, 8.19], [10.17, 0.84, 9.37], [8.72, 3.36, 9.37], [7.26, 0.84, 9.37], [5.82, 3.36, 9.36], [8.72, 1.68, 10.54], [7.26, 2.52, 11.72], [8.72, 0.0, 11.72], [4.36, 2.52, 11.72], [5.81, 0.0, 11.72], [5.8, 3.32, 12.91], [4.4, 4.19, 14.11], [5.85, 1.66, 14.15], [7.31, 4.21, 13.97], [8.71, 1.66, 14.09], [0.0, 10.06, 15.4], [10.22, 0.97, 16.57], [8.52, 3.36, 16.27], [7.26, 0.82, 16.64], [5.6, 3.35, 16.45], [8.64, 2.04, 17.71], [1.47, 9.23, 7.06], [2.91, 6.72, 7.06], [4.36, 9.23, 7.05], [5.82, 6.72, 6.88], [2.91, 5.04, 8.19], [7.27, 5.88, 9.37], [5.82, 8.39, 9.37], [4.36, 5.88, 9.37], [2.91, 8.39, 9.36], [5.81, 6.71, 10.54], [4.36, 7.55, 11.72], [5.81, 5.03, 11.72], [1.45, 7.55, 11.72], [2.91, 5.03, 11.72], [2.88, 8.41, 12.91], [1.42, 9.2, 14.15], [2.92, 6.66, 13.97], [4.34, 9.2, 14.1], [5.81, 6.71, 14.02], [2.95, 5.0, 15.28], [7.02, 5.65, 16.28], [6.1, 8.3, 16.3], [4.27, 6.18, 16.31], [3.01, 8.57, 16.44], [5.82, 6.7, 17.68], [-3.11, 9.27, 28.96], [-2.67, 7.47, 26.56], [-3.11, 9.27, 24.0], [-2.76, 7.54, 21.52], [-3.08, 9.5, 18.9], [0.46, 1.53, 28.96], [-4.9, 9.79, 26.56], [0.46, 1.53, 24.0], [-4.95, 9.82, 21.43], [0.65, 1.63, 18.83], [5.38, 8.5, 28.96], [5.83, 6.69, 26.56], [5.38, 8.5, 24.0], [5.83, 6.69, 21.51], [5.3, 8.48, 18.92], [-1.77, 3.85, 28.96], [10.3, 2.05, 26.56], [-1.77, 3.85, 24.0], [10.34, 2.04, 21.48], [-1.79, 3.64, 18.84], [8.96, 0.75, 28.96], [3.59, 9.02, 26.56], [8.96, 0.76, 24.0], [3.58, 8.91, 21.52], [8.94, 0.57, 19.17], [2.25, 7.72, 28.96], [2.7, 5.92, 26.56], [2.25, 7.73, 24.0], [2.7, 5.86, 21.43], [2.05, 7.64, 18.91], [7.62, 6.18, 28.96], [8.06, 4.37, 26.56], [7.62, 6.18, 24.0], [8.11, 4.41, 21.43], [7.66, 6.26, 18.89], [6.72, 3.08, 28.96], [7.17, 1.27, 26.56], [6.72, 3.08, 24.0], [7.18, 1.32, 21.56], [6.9, 2.95, 18.91], [0.02, 10.05, 28.96], [0.46, 8.24, 26.56], [0.02, 10.05, 24.0], [0.51, 8.22, 21.56], [0.02, 10.06, 19.19], [-0.88, 6.95, 28.96], [-0.43, 5.14, 26.56], [-0.88, 6.95, 24.0], [-0.45, 5.11, 21.48], [-1.02, 7.07, 19.2], [4.49, 5.4, 28.96], [4.93, 3.59, 26.56], [4.49, 5.4, 24.0], [5.03, 3.63, 21.52], [4.57, 5.33, 18.91], [3.59, 2.3, 28.96], [4.04, 0.5, 26.56], [3.59, 2.31, 24.0], [4.0, 0.47, 21.56], [3.75, 2.38, 19.19], [1.36, 4.63, 28.96], [1.81, 2.82, 26.56], [1.36, 4.63, 24.0], [1.78, 2.86, 21.48], [1.17, 4.76, 18.83]], "relaxed_positions_A": [[-1.44, 4.2, 7.06], [0.01, 1.69, 7.06], [1.45, 4.2, 7.05], [2.91, 1.68, 6.88], [0.0, 0.0, 8.19], [4.36, 0.84, 9.37], [2.91, 3.36, 9.37], [1.45, 0.84, 9.37], [0.0, 3.36, 9.36], [2.91, 1.68, 10.54], [1.45, 2.52, 11.72], [2.91, 0.0, 11.72], [-1.45, 2.52, 11.72], [0.0, 0.0, 11.72], [-0.0, 3.36, 12.92], [-1.43, 4.24, 14.09], [-0.05, 1.67, 14.09], [1.5, 4.14, 14.08], [2.93, 1.67, 14.11], [5.74, 10.04, 15.28], [4.39, 0.88, 16.65], [2.79, 3.35, 16.6], [1.55, 0.65, 16.25], [0.01, 3.35, 16.5], [2.62, 1.41, 17.73], [-4.34, 9.23, 7.06], [-2.9, 6.72, 7.06], [-1.45, 9.23, 7.05], [0.01, 6.72, 6.88], [-2.91, 5.04, 8.19], [1.46, 5.88, 9.37], [0.0, 8.39, 9.37], [-1.45, 5.88, 9.37], [-2.9, 8.39, 9.36], [0.0, 6.71, 10.54], [-1.45, 7.55, 11.72], [0.0, 5.03, 11.72], [7.26, 7.55, 11.72], [8.72, 5.03, 11.72], [-2.87, 8.41, 12.92], [-4.43, 9.24, 13.96], [-2.93, 6.76, 14.12], [-1.48, 9.3, 14.18], [-0.01, 6.73, 14.11], [-2.89, 5.11, 15.28], [1.56, 6.03, 16.25], [-0.05, 8.38, 16.65], [-1.4, 5.77, 16.62], [-2.82, 8.22, 16.47], [0.38, 6.58, 17.73], [4.37, 4.2, 7.06], [5.82, 1.69, 7.06], [7.27, 4.2, 7.05], [8.73, 1.68, 6.88], [5.81, 0.0, 8.19], [10.17, 0.84, 9.37], [8.72, 3.36, 9.37], [7.26, 0.84, 9.37], [5.82, 3.36, 9.36], [8.72, 1.68, 10.54], [7.26, 2.52, 11.72], [8.72, 0.0, 11.72], [4.36, 2.52, 11.72], [5.81, 0.0, 11.72], [5.82, 3.31, 12.92], [4.43, 4.19, 14.13], [5.89, 1.66, 14.17], [7.32, 4.24, 13.96], [8.71, 1.66, 14.11], [0.0, 10.06, 15.42], [10.25, 0.93, 16.61], [8.53, 3.37, 16.26], [7.3, 0.79, 16.64], [5.64, 3.35, 16.47], [8.65, 2.06, 17.73], [1.47, 9.23, 7.06], [2.91, 6.72, 7.06], [4.36, 9.23, 7.05], [5.82, 6.72, 6.88], [2.91, 5.04, 8.19], [7.27, 5.88, 9.37], [5.82, 8.39, 9.37], [4.36, 5.88, 9.37], [2.91, 8.39, 9.36], [5.81, 6.71, 10.54], [4.36, 7.55, 11.72], [5.81, 5.03, 11.72], [1.45, 7.55, 11.72], [2.91, 5.03, 11.72], [2.87, 8.4, 12.92], [1.4, 9.17, 14.17], [2.93, 6.64, 13.96], [4.32, 9.18, 14.12], [5.81, 6.71, 14.04], [2.97, 4.98, 15.28], [7.03, 5.65, 16.29], [6.11, 8.29, 16.3], [4.29, 6.18, 16.3], [3.01, 8.54, 16.47], [5.82, 6.7, 17.75], [-3.13, 9.28, 28.94], [-2.68, 7.48, 26.54], [-3.12, 9.29, 23.99], [-2.78, 7.54, 21.52], [-3.07, 9.49, 18.93], [0.45, 1.54, 28.94], [-4.91, 9.8, 26.54], [0.45, 1.54, 23.99], [-4.96, 9.83, 21.44], [0.65, 1.64, 18.85], [5.37, 8.51, 28.94], [5.82, 6.7, 26.54], [5.37, 8.51, 23.99], [5.82, 6.71, 21.58], [5.29, 8.53, 18.94], [-1.78, 3.86, 28.94], [10.29, 2.06, 26.54], [-1.78, 3.87, 23.99], [10.33, 2.06, 21.5], [-1.79, 3.64, 18.86], [8.95, 0.77, 28.94], [3.58, 9.03, 26.54], [8.95, 0.77, 23.99], [3.58, 8.9, 21.52], [8.93, 0.59, 19.21], [2.24, 7.74, 28.94], [2.69, 5.93, 26.54], [2.24, 7.74, 23.99], [2.69, 5.87, 21.44], [2.04, 7.67, 18.94], [7.6, 6.19, 28.94], [8.05, 4.38, 26.54], [7.61, 6.19, 23.99], [8.1, 4.42, 21.44], [7.67, 6.24, 18.93], [6.71, 3.09, 28.94], [7.16, 1.28, 26.54], [6.71, 3.09, 23.99], [7.16, 1.33, 21.57], [6.87, 2.94, 18.93], [0.0, 10.06, 28.94], [0.45, 8.25, 26.54], [0.01, 10.06, 23.99], [0.5, 8.24, 21.57], [0.01, 10.06, 19.2], [-0.89, 6.96, 28.94], [-0.44, 5.16, 26.54], [-0.89, 6.96, 23.99], [-0.47, 5.12, 21.5], [-1.02, 7.07, 19.22], [4.47, 5.41, 28.94], [4.92, 3.61, 26.54], [4.48, 5.41, 23.99], [5.04, 3.67, 21.52], [4.51, 5.33, 18.94], [3.58, 2.32, 28.94], [4.03, 0.51, 26.54], [3.58, 2.32, 23.99], [4.0, 0.48, 21.57], [3.74, 2.38, 19.21], [1.35, 4.64, 28.94], [1.79, 2.83, 26.54], [1.35, 4.64, 23.99], [1.77, 2.88, 21.5], [1.17, 4.76, 18.85]], "largest_force_eV_per_A": 0.025}, "run_times": ["structure search with the learned potential PET-MAD and D3 (165 atoms): 191 s on 16 vCPUs (Intel Xeon).", "r²SCAN+rVV10 relaxation of a slab in our DFT code, 5 runs (65 to 165 atoms): 92 to 823 s each on 16 vCPUs (AMD EPYC, Intel Xeon).", "r²SCAN+rVV10 single point of a slab in our DFT code, 2 runs (165 atoms): 363 to 532 s each on 60 vCPUs (AMD EPYC).", "r²SCAN+rVV10 single point of a slab in our DFT code, 3 runs (65 to 100 atoms): 47 to 236 s each on 16 vCPUs (AMD EPYC, Intel Xeon)."]}